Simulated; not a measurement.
{"formula": "HfO2", "space_group": "P2_1/c", "property": "the gap and the moments in a hybrid functional", "method": {"name": "a hybrid functional, starting from the crystal as relaxed in r²SCAN", "program": "dft", "settings": {"hybrid": "r2SCAN0"}, "run_in": "r²SCAN0", "as_run": ["The DFT code calculated the crystal as relaxed in r²SCAN, with no atom moved, in r²SCAN0, which has 25% exact exchange at every range, with the rest of exchange and correlation from r²SCAN."], "in_general": "Bands and any moments are made self-consistent in the hybrid from the ground state's magnetic order, with atoms held and without spin–orbit coupling. The less a crystal screens, the more exact exchange it needs. In our tests against 125 nonmagnetic solids' measured gaps, HSE06 was mostly nearer where PBE0 gave under 5 eV, which averaged 0.5 too wide. PBE0 was nearer above. Beyond 6.5 eV both fell short. The DFT code gives the levels and the moments, and our own scripts find the band edges among them."}, "notes": ["The DFT code calculated the crystal as relaxed in r²SCAN, with no atom moved, in r²SCAN0, which has 25% exact exchange at every range, with the rest of exchange and correlation from r²SCAN."], "structure": {"cell": {"a": 5.114, "b": 5.181, "c": 5.296, "beta": 99.49}, "sites": [["Hf", "4e", 0.2238, 0.0419, 0.2919], ["O", "4e", 0.0521, 0.7424, 0.5214], ["O", "4e", 0.4302, 0.1665, 0.6558]], "relaxed_in": "r²SCAN", "starting_structure": "a measured one from the Crystallography Open Database"}, "values": {"band_gap_by_r²SCAN0_in_eV": 6.81}, "notes_on_the_results": {"notes": ["Band gap (r²SCAN0): 6.81 eV, indirect, from Γ to the zone-boundary point k = (0.5, 0, 0). The least direct gap is 6.88 eV, at a point near k = (0.45, 0, 0.13). r²SCAN's own gap is 4.59 eV, and its least direct gap is 4.66 eV. Here k is in the reciprocal axes of the conventional cell."]}, "run_times": {"this_calculation": ["r²SCAN0 single point with band energies (12 atoms, 40 k-points, bands at 5 k-points): 70 s on 16 vCPUs (Intel Xeon)."]}}